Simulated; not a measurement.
{"formula": "BaRuO3", "space_group": "R-3m", "property": "the optical frequencies, with the atoms that move in each", "method": {"name": "lattice dynamics at Γ, starting from the crystal as relaxed in RPBE", "program": "our DFT code", "run_in": "RPBE", "as_run": ["Our DFT code calculated the vibrations at Γ by perturbation theory in RPBE, for the relaxed crystal, in its magnetic order and averaged over that order's domains."], "in_general": "The harmonic frequencies at the zone centre of the primitive cell are calculated in the ground state's own method and magnetic order, for a metal or an insulator. They leave out the longitudinal shift, anharmonicity and the rest of the zone, so they can't show that a crystal is stable. Against 15 or more crystals' measurements, r²SCAN's and HSE06's highest frequency was typically 2 or 3% off, more if soft. Our DFT code gives the force constants, or VASP the forces on displaced atoms, from which our own scripts take them. The scripts impose the crystal's symmetry and the acoustic sum rule, and find the modes.", "caveats": ["The ground state's runs didn't search the filling of the open d or f shell, so a state of lower energy, perhaps with a gap, may have been missed."]}, "notes": ["Our DFT code calculated the vibrations at Γ by perturbation theory in RPBE, for the relaxed crystal, in its magnetic order and averaged over that order's domains."], "structure": {"cell": {"a": 5.866, "c": 22.109}, "sites": [["Ba", "3a", 0, 0, 0], ["Ba", "6c", 0, 0, 0.2221], ["Ru", "3b", 0, 0, 0.5], ["Ru", "6c", 0, 0, 0.3837], ["O", "9e", 0.5, 0, 0], ["O", "18h", 0.1534, 0.8466, 0.559]], "relaxed_in": "RPBE", "starting_structure": "a calculated one from the Materials Project"}, "values": {"lowest_optical_vibration_at_Γ_in_cm⁻¹": 46, "highest_vibration_at_Γ_without_the_longitudinal_shift_in_cm⁻¹": 604}, "notes_on_the_results": {"notes": ["Optical vibrations at Γ in cm⁻¹, each with the element that has the largest share of its kinetic energy: 46 (60% Ba), 50 (×2, 59% O), 65 (91% Ba), 72 (99% Ba), 81 (×2, 97% Ba), 91 (×2, 57% Ba), 95 (×2, 73% Ba), 144 (100% O), 149 (100% O), 169 (×2, 60% Ru), 219 (×2, 54% Ru), 228 (75% Ru), 260 (79% Ru), 275 (100% O), 280 (85% O), 289 (×2, 87% O), 296 (×2, 76% O), 331 (×2, 89% O), 383 (×2, 93% O), 389 (×2, 96% O), 397 (75% O), 401 (81% O), 483 (83% O), 499 (×2, 77% O), 500 (×2, 90% O), 542 (×2, 99% O), 571 (97% O), 604 (99% O).", "Each element's frequency in cm⁻¹, if one of its atoms moved in every primitive cell, all in step, with the other atoms held, as a root mean square over sites and directions: Ba 76, Ru 262 and O 378. The root mean square of all the frequencies at Γ, with the three acoustic ones as zero, is 317 cm⁻¹."]}, "run_times": {"this_calculation": ["Our DFT code, RPBE DFPT Γ-point phonons with their ground state (15 atoms, 500 k-points, spin-polarised): 64 min on 16 vCPUs (AMD EPYC)."]}}